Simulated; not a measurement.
{"formula": "Sr3Ca12Zn", "space_group": "P4/mmm", "property": "relaxed structure and formation energy", "method": {"name": "r²SCAN", "program": "dft", "known_error": "On alloys and other crystals with few anions or none in our tests, it missed measured formation enthalpies by 0.05 eV per atom and volumes by 1.5% on average. Its competing phases and elements may have used any of our builds. Put on one zero, their energies agreed within 0.13 meV per atom in nine of ten, but about one magnetic run in fifty ended in another state."}, "notes": ["A learned potential took the relaxation's first steps, and DFT finished it. No distortion of lower symmetry was looked for, except any that an order of spins or orbitals brings, so the crystal may be unstable against one.", "The hull is built from a list of measured and predicted phases of these elements, in the same method. Most of those were relaxed by a learned potential and then loosely by DFT, which in a few left the potential's cell as it was.", "The states at the Fermi level are averaged over about 0.1 eV.", "A label such as Sr1 counts that element's sites, in the structure's order.", "The formation energy is relative to fcc Sr (ferromagnetic in r²SCAN, unlike the real metal; the moments lower that metal by about 8 meV per Sr atom), fcc Ca and hcp Zn.", "Our list of phases has no other structure of this formula, so none was compared."], "values": {"formation_energy_eV_per_atom": 0.029, "energy_above_hull_meV_per_atom": 64, "cohesive_energy_eV_per_atom": 1.96, "band_gap_eV": 0.0, "states_at_fermi_level_per_eV_per_atom": 1.2, "unenhanced_sommerfeld_coefficient_mJ_per_K2_per_mol_of_atoms": 2.82, "density_g_per_cm3": 1.97, "volume_Å3_per_atom": 42.64, "magnetic_order": "none", "dimensions_of_bonding": 3, "is_polar": false, "nearest_neighbours_Å": {"Ca–Ca": 3.48, "Ca–Zn": 3.48, "Sr–Ca": 4.01}, "neighbours": {"Sr1 and Sr2": "12 Ca at 4.01 to 4.05 Å [cuboctahedron]", "Ca1, Ca3 and Ca4": "4 Sr at 4.01 to 4.04 Å and 8 Ca at 3.98 to 4.08 Å [cuboctahedron]", "Ca2": "8 Ca at 3.48 Å [cube]", "Ca5": "9 Ca (2 at 3.48 and 7 at 3.98 to 4.04 Å), 2 Zn at 3.48 Å and 2 Sr at 4.05 Å", "Zn": "8 Ca at 3.48 Å [cube]"}, "lowest_mixture_of_other_formulas": [{"formula": "Ca", "share_of_atoms": 0.531}, {"formula": "Sr2Ca", "space_group": "P-3m1", "share_of_atoms": 0.281, "formation_energy_eV_per_atom": -0.01, "structure_is_from": "our own calculations"}, {"formula": "Ca2Zn", "space_group": "I4/mmm", "share_of_atoms": 0.188, "formation_energy_eV_per_atom": -0.171, "structure_is_by_analogy": true}], "energy_above_that_mixture_meV_per_atom": 64}, "structure": {"cell": {"a": 5.664, "c": 21.262}, "sites": [["Sr", "1a", 0, 0, 0], ["Sr", "2g", 0, 0, 0.2692], ["Ca", "1c", 0.5, 0.5, 0], ["Ca", "1d", 0.5, 0.5, 0.5], ["Ca", "2h", 0.5, 0.5, 0.2734], ["Ca", "4i", 0, 0.5, 0.1354], ["Ca", "4i", 0, 0.5, 0.4051], ["Zn", "1b", 0, 0, 0.5]], "relaxed_in": "r²SCAN", "before_relaxation": {"source": "a calculated one from the Alexandria database", "space_group": "P4/mmm", "cell": {"a": 5.635, "c": 21.006}, "sites": [["Sr", "1a", 0, 0, 0], ["Sr", "2g", 0, 0, 0.2676], ["Ca", "1c", 0.5, 0.5, 0], ["Ca", "1d", 0.5, 0.5, 0.5], ["Ca", "2h", 0.5, 0.5, 0.272], ["Ca", "4i", 0, 0.5, 0.1347], ["Ca", "4i", 0, 0.5, 0.403], ["Zn", "1b", 0, 0, 0.5]]}}, "notes_on_the_results": {"notes": ["Weak moments appear on a coarse mesh of k-points, but the finest leaves only a net 0.26 μB in its cell of 16 atoms, which counts as a trace."]}, "run_times": {"relaxation_and_ground_state": ["The learned potential PET-MAD, first guess at the structure, which DFT may not use (16 atoms): 11 s on 4 vCPUs (Intel Xeon).", "r²SCAN single point, 5 runs (16 atoms): from 23 s (50 k-points, light settings) to 91 s (16 k-points, spin-polarised) on 4 vCPUs (Intel Xeon), summing to 4.3 min.", "r²SCAN relaxation, 4 runs (16 atoms, spin-polarised): from 90 s (144 k-points, 3 steps) to 2.0 min (64 k-points, 9 steps) on 16 vCPUs, summing to 7.2 min.", "r²SCAN single point with band energies (16 atoms, 64 k-points, bands at 44 k-points): 13 s on 16 vCPUs (AMD EPYC).", "Together these used 2.3 vCPU-hours."]}}